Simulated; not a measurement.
{"formula": "YBO3", "space_group": "C2/c", "property": "electronic permittivity and Born charges", "method": {"name": "HSE06 perturbation theory, with the ions held, on the structure from r²SCAN", "program": "dft", "known_error": "In our tests of HSE06 on 19 crystals without moments, the electronic permittivity was typically 2% from the measured one, and at worst 35% too low."}, "notes": ["The indices and the reflectance, at normal incidence, hold well below the gap and above the vibrations, and the polarisability is by Clausius and Mossotti's relation. A single permittivity is a mean over directions, and the single index and the reflectance follow from the mean electronic permittivity. The principal indices are listed lowest first, and the birefringence is their spread.", "Tensors have x along a and y in the plane of a and b, and a Born tensor is that of the atom at its site's listed position, with a row for each direction of the field. An element's sites are numbered in the structure's order.", "The structure's stability wasn't tested in HSE06.", "The remaining notes are on the crystal's structure and ground state.", "The gap in r²SCAN is typically 20 to 30% too narrow, by our tests."], "structure": {"cell": {"a": 11.325, "b": 6.55, "c": 9.562, "beta": 112.83}, "sites": [["Y", "4c", 0.25, 0.25, 0], ["Y", "8f", 0.0856, 0.2438, 0.4993], ["B", "4e", 0, 0.8235, 0.25], ["B", "8f", 0.1197, 0.4626, 0.2468], ["O", "4e", 0, 0.3662, 0.25], ["O", "8f", 0.0482, 0.0667, 0.8915], ["O", "8f", 0.1078, 0.309, 0.748], ["O", "8f", 0.1256, 0.4083, 0.1029], ["O", "8f", 0.2222, 0.4075, 0.388]], "relaxed_in": "r²SCAN", "starting_structure": "a calculated one from the Open Quantum Materials Database"}, "values": {"electronic_permittivity": 3.22, "refractive_index": 1.79, "principal_refractive_indices": [1.787, 1.787, 1.805], "birefringence": 0.018, "reflectance_below_the_gap": 0.081, "electronic_polarisability_Å3_per_formula_unit": 5.52, "electronic_permittivity_tensor": [[3.2, 0, 0.01], [0, 3.19, 0], [0.01, 0, 3.26]], "born_charges_e": [{"site": "Y1", "mean": 3.8, "tensor": [[4.05, -0.32, 0.26], [-0.32, 3.64, -0.14], [0.18, -0.1, 3.71]]}, {"site": "Y2", "mean": 3.75, "tensor": [[3.69, -0.15, -0.08], [-0.15, 3.87, -0.05], [-0.06, -0.04, 3.71]]}, {"site": "B1", "mean": 2.45, "tensor": [[2.18, 0, 0.01], [0, 2.27, 0], [0, 0, 2.89]]}, {"site": "B2", "mean": 2.46, "tensor": [[2.25, -0.03, -0.01], [-0.04, 2.2, 0], [-0.01, 0, 2.92]]}, {"site": "O1", "mean": -2.0, "tensor": [[-2.51, 0, 0.01], [0, -1.33, 0], [0, 0, -2.15]]}, {"site": "O2", "mean": -2.1, "tensor": [[-1.79, 0.02, -0.02], [-0.01, -2.32, 0.57], [-0.02, 0.61, -2.2]]}, {"site": "O3", "mean": -2.01, "tensor": [[-1.64, -0.51, 0], [-0.51, -2.22, 0.01], [0.01, 0, -2.16]]}, {"site": "O4", "mean": -2.12, "tensor": [[-2.19, 0.24, 0.48], [0.24, -1.91, -0.28], [0.52, -0.31, -2.26]]}, {"site": "O5", "mean": -2.1, "tensor": [[-2.18, 0.25, -0.51], [0.22, -1.9, 0.29], [-0.54, 0.31, -2.23]]}]}, "ground_state": {"method": "r²SCAN", "program": "dft", "energy_above_hull_meV_per_atom": 0, "magnetic_order": "none"}, "run_times": {"this_property": ["HSE06 single point (30 atoms, 15 k-points): 21 s on 16 vCPUs (Intel Xeon).", "HSE06 DFPT permittivity and Born charges with their ground state (30 atoms, 15 k-points, further k-points of its own for the field's response): 81 s on 16 vCPUs (Intel Xeon).", "Together these used 27 vCPU-minutes."]}}